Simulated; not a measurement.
{"formula": "Zn3BeS4", "space_group": "I-42m", "property": "point defect", "of": {"defect": "S vacancy"}, "method": {"name": "HSE06 supercell at one k-point, with the atoms held where r²SCAN left them after a search in PBEsol, and corrected for its size", "program": "VASP 6.6.1, with our DFT code for the band gap and the permittivities, and pydefect 0.10.1 for the correction", "known_error": "Seven anion vacancies' levels were 0.5 eV from measured ones on average."}, "notes": ["Charges from +2 to −4 were calculated, in a supercell of 48 atoms whose images lie 9.8 Å apart. There, at one mean-value k-point, away from Γ, VASP relaxed 20 defect structures with PBEsol, and then, with r²SCAN, the best at each charge that the defect held. A relaxation stops, often at its first step in the second functional, once it is predicted to gain under 4 meV more in the first or 8 meV in the second, and that gain is counted. One that runs out of steps may have up to 50 meV left. The size correction (after Kumagai and Oba) uses a static permittivity of 8.2 to 8.3 by axis.", "Only the nearest neighbours are listed, so longer bonds may be left out.", "The remaining notes are on the crystal's structure and ground state.", "The gap in r²SCAN is typically 20 to 30% too narrow, by our tests."], "caution": "Some of these results are doubtful; see the notes after them.", "structure": {"cell": {"a": 5.262, "c": 10.485}, "sites": [["Zn", "2a", 0, 0, 0], ["Zn", "4d", 0, 0.5, 0.25], ["Be", "2b", 0, 0, 0.5], ["S", "8i", 0.2329, 0.2329, 0.382]], "relaxed_in": "r²SCAN", "starting_structure": "a calculated one from the Alexandria database"}, "values": {"host_band_gap_eV": 4.0, "stable_charges": [2, 0, -2], "transition_levels": [{"charges": "+2/0", "above_valence_band_eV": 1.57, "below_conduction_band_eV": 2.43}, {"charges": "0/-2", "above_valence_band_eV": 3.47, "below_conduction_band_eV": 0.53}]}, "ground_state": {"method": "r²SCAN", "program": "our DFT code", "energy_above_hull_meV_per_atom": 12, "magnetic_order": "none"}, "notes_on_the_results": {"notes": ["VASP then ran HSE06 on five of the defect's structures and on the perfect cell, with the atoms held. Those are the states that were stable in r²SCAN or might become so, and the hybrid hasn't tested any other charge. The valence-band top is the perfect cell's highest level, moved by r²SCAN's step from its k-point to the true top, and the gap of 4.0 eV is HSE06's by our DFT code.", "As the Fermi level rises through the gap, the defect's charge goes from +2 to 0, then −2. (+2/0) lies 1.57 eV above the valence-band top and 2.43 eV below the conduction-band bottom. It takes more than one electron at once (negative U), and there the charge +1 lies 0.41 eV higher. (0/−2) lies 3.47 eV above the valence-band top and 0.53 eV below the conduction-band bottom. It takes more than one electron at once (negative U), and there the charge −1 lies 0.11 eV higher.", "Counting from the valence-band top, the study from r²SCAN's energies, in the same gap, has (+2/0) at 1.54 eV; (0/−2) at 3.38 eV.", "At a charge of +2, its nearest Be (at first 2.13 Å away) moves about 0.55 Å outwards, and its 3 nearest Zn (at first 2.33 Å away) move about 0.55 Å outwards. At a charge of 0, its nearest Be (at first 2.13 Å away) moves about 0.5 Å outwards, and its 3 nearest Zn (at first 2.33 Å away) move about 0.45 Å inwards. At a charge of −2, one Zn atom nearby moves 1.3 Å towards the site, and then has 1 Be at 2.34 Å, 2 S at 2.64 Å and 2 Zn at 2.80 to 3.00 Å, while one other Zn atom moves 0.8 Å towards the site.", "HSE06 often makes so wide a gap too narrow, by a few tenths of an eV or, in the widest, by over 2 eV, so levels may lie further from one edge or both than is given, and one just inside the true gap may be missed."]}, "run_times": {"this_property": ["Our DFT code, r²SCAN single point (8 atoms, 75 k-points): 5 s on 4 vCPUs (AMD EPYC).", "Our DFT code, HSE06 single point with band energies (8 atoms, 32 k-points, bands at 1 k-point): 16 s on 16 vCPUs (AMD EPYC).", "Our DFT code, r²SCAN single point with band energies (8 atoms, 147 k-points, bands at 4 k-points): 6 s on 4 vCPUs (AMD EPYC).", "Our DFT code, r²SCAN DFPT Γ-point phonons, permittivity and Born charges with their ground state (8 atoms, 75 k-points, further k-points of its own for the field's response): 39 s on 4 vCPUs (AMD EPYC).", "pydefect, finite-size charge corrections, 26 runs: 1 to 3 s each on 4 vCPUs, summing to 52 s.", "Its runs, timed or not, include those on the perfect crystal, and the semilocal search for the defect's structures."]}}